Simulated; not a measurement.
{"conductor": "Cu (fcc)", "grain_boundary": "asymmetric 52.2° boundary (5 -11 3)/(-5 -9 7) (Σ31)", "series": ["Asymmetric high-angle grain boundaries in Cu (fcc)", "The asymmetric 52.2° boundary (5 -11 3)/(-5 -9 7) (Σ31) in cubic conductors"], "method_of_the_energies": "Plane-wave PAW DFT in our DFT code, at 0 K, without vibrations or spin–orbit coupling. The periodic cell has 210 atoms, and two boundaries about 15 Å apart, which an inversion makes alike. r²SCAN relaxed its atoms (to 0.015 eV/Å, on a coarser mesh, and without the program's test for saddles) and its third vector. The energies are single points on a mesh of 116 k-points in the whole zone, in 2 layers along the normal, with a Gaussian smearing of 0.15 eV extrapolated to none, and with the search for lower electronic states on. Those in PBEsol and RPBE are on r²SCAN's structures, scaled evenly to each method's own bulk volume. The plane waves fade out smoothly around 450 eV in r²SCAN, 450 eV in PBEsol and 450 eV in RPBE. The boundary's energy is the excess over the perfect crystal, on the same k-points in the plane, so that much of their error cancels.", "method_of_the_resistance": "Landauer transmission at zero bias between two semi-infinite perfect crystals, from plane-wave PAW DFT in our DFT code, in r²SCAN, PBEsol and LAK (the meta-GGA of Lebeda, Aschebrock and Kümmel), all on one structure. The junction's potential comes from a slab of 314 atoms, with about 15 Å or more of each crystal, k-points that span 38 Å or more, a Gaussian smearing of 0.1 eV and no search for lower electronic states. Each crystal's potential comes from a bulk run of its own. The plane waves fade out smoothly around 450 eV in r²SCAN, 360 eV in PBEsol and 570 eV in LAK. The conductance per area, G, is averaged over the electrons' energies at 300 K, with the atoms at rest, and is summed over 62 inequivalent k-points in r²SCAN, on a fixed mesh of 12×10. With G₁ and G₂ the perfect crystals' ballistic conductances, the specific resistance is 1/G − (1/G₁ + 1/G₂)/2, a formula that takes the arriving electrons' directions to be randomised. 1 fΩ m² is 10⁻¹⁵ Ω m². The junction is one boundary of the periodic cell, cut midway to the next on each side, and not relaxed again. The program's second, refined self-consistent run was left out.", "structure_found_by": "Learned potentials only proposed the structures. 2 independent searches, and one more from their best, made 2,186 trials on the learned NEP89 and PET-MAD-XS, many with annealing, that varied the grains' slide and the boundary's number of atoms. The learned PET-MAD ranked the best. r²SCAN relaxed 5 candidates, and this is the lowest that ended soundly, as the relaxation's mesh ranked them. No larger repeat was tried, and the search kept the boundary to a layer about 10 Å thick.", "tests": "These tests began from our usual meshes, which have a single layer of k-points along the normal. We tested one randomly drawn high-angle boundary in each of nine conductors, in r²SCAN. Grains about 1.7 times as thick changed the energy by at most 3%. Outside MoSi2, they changed the resistance by 4% in Cu and by under 2% in the rest. In six, 18 Å of each crystal in place of 11, and a finer sum over k-points, each changed the resistance by under 1%. MoSi2's changed by 7% with a longer slab and by 2% with a finer sum. Searches twice as long, from other seeds, changed the energy by at most 1.9% for eight boundaries in elemental metals and eight in compounds, but two of their resistances by 5 and 9%. For one boundary each in CoAl, RhAl, IrAl, NiSi and NiSi2, 22 Å of each crystal in place of 15 changed the resistance by at most 0.4%, though a crystal's potential had strayed by up to 0.5 eV. On 15 ordered grain boundaries in 11 conductors, 25 Å of each crystal in the slab changed the resistance by at most 0.5%. As a second code, SIESTA with TBtrans repeated 21 of our smaller general boundaries and faults in PBEsol, on the same structures and by the same formula. Of those, 9 had guests, and all were drawn at random. Our DFT code's whole resistance differed from SIESTA's by a median 0.9%, and by at most 19%.", "lab_check": "This method missed its lab check. As a share of what measured polycrystals show for each boundary crossed, which is itself uncertain by up to twofold, the median resistance of three to five clean general boundaries was about 110% in Al, 30% in Cu and 30% in Ni. Against less certain measurements it was about 110% in Ag, 50% in Au and 90% in Mo. In Zn the search gave too few boundaries to compare. Earlier studies by this method missed too, as real boundaries in bulk metals resisted more than the calculated ones. These energies haven't been compared with measurements.", "geometry": {"chosen": "At random, from the boundaries with unlike planes on the two sides that fit a small periodic cell, are turned by over 15° and lie over 10° from a symmetric one, leaving out those near Σ3 to Σ11. It stands for a general boundary, but isn't a draw from a real film's.", "lower grain": {"plane": "(5 -11 3)", "along_x": "[-1 -1 -2]"}, "upper grain": {"plane": "(-5 -9 7)", "along_x": "[-1 -1 -2]"}, "disorientation_deg": 52.2, "that_smallest_equivalent_rotation's_axis_from_the_boundary's_normal_deg": 90, "sigma": 31, "largest_strain_of_either_grain_in_the_plane_percent": 0.0, "r²SCAN_lattice_constants_A": [3.576, 3.576, 3.576]}, "doubts": ["Some of these results are doubtful; see the notes after them."], "energy_J_m2": {"r²SCAN": 0.8, "PBEsol": 0.84, "RPBE": 0.65}, "resistance": {"r²SCAN": {"specific_resistance_fOhm_m2": 0.193, "conductance_per_fOhm_m2": 0.9302, "perfect_crystal's_ballistic_conductance_per_fOhm_m2": {"lower grain": 1.14, "upper grain": 1.13}, "percent_of_channels_reflected": {"lower grain": 18.7, "upper grain": 17.3}, "percent_that_must_reflect_for_want_of_a_channel_at_the_same_wavevector_of_this_cell": {"lower grain": 4.0, "upper grain": 3.0}, "change_in_the_resistance_on_every_other_k_point_percent": 1.3}, "PBEsol": {"specific_resistance_fOhm_m2": 0.193, "conductance_per_fOhm_m2": 0.9314, "perfect_crystal's_ballistic_conductance_per_fOhm_m2": {"lower grain": 1.15, "upper grain": 1.13}, "percent_of_channels_reflected": {"lower grain": 18.7, "upper grain": 17.2}, "percent_that_must_reflect_for_want_of_a_channel_at_the_same_wavevector_of_this_cell": {"lower grain": 5.0, "upper grain": 3.0}, "change_in_the_resistance_on_every_other_k_point_percent": 0.9}, "LAK": {"specific_resistance_fOhm_m2": 0.199, "conductance_per_fOhm_m2": 0.9245, "perfect_crystal's_ballistic_conductance_per_fOhm_m2": {"lower grain": 1.14, "upper grain": 1.12}, "percent_of_channels_reflected": {"lower grain": 19.0, "upper grain": 17.8}, "percent_that_must_reflect_for_want_of_a_channel_at_the_same_wavevector_of_this_cell": {"lower grain": 4.0, "upper grain": 3.0}, "change_in_the_resistance_on_every_other_k_point_percent": 1.6}}, "its_range_across_methods_as_percent_of_their_mean": 3.0, "resistivity_that_one_such_boundary_across_a_line_every_10_nm_would_add_uOhm_cm": {"r²SCAN": 1.93, "PBEsol": 1.93, "LAK": 1.99}, "resistance_over_that_of_a_wall_that_scatters_every_electron_at_random": {"r²SCAN": 0.22, "PBEsol": 0.22, "LAK": 0.23}, "another_form_of_this_boundary": {"about": "In r²SCAN, the next form, as the relaxation's mesh ranked them.", "energy_J_m2": 0.83, "specific_resistance_fOhm_m2": 0.174}, "the_boundary": {"about": "In r²SCAN, against the perfect crystal with as many atoms. An atom is disturbed if its dozen or so nearest neighbours lie, as a root mean square, over 0.25 Å from their places on either side.", "repeat's_area_A2": 79.6, "excess_volume_A3_per_A2": 0.22, "disturbed_atoms_per_nm2": 37.7, "thickness_of_their_layer_A": 4.2, "change_in_pairs_within_3.05_A_per_nm2": {"Cu–Cu": -15.1}, "shortest_distances_A": {"Cu–Cu": {"here": 2.27, "in_the_bulk": 2.53}}, "roomiest_hole's_distance_to_its_atoms_A": {"here": 1.99, "in_the_bulk": 1.79}}, "structure": {"repeat_in_the_plane_A": [[8.7585, 0.0, 0.0], [0.7299, 9.0869, 0.0]], "lower_crystal": {"fills_the_heights_below_A": 0.0, "vectors_A": [[-4.3792, 0.0, 0.0], [-0.7299, -9.0869, 0.0], [0.7299, 2.4036, 0.2872]], "atoms_A": [["Cu", 4.379, 3.342, -0.144]]}, "atoms_between_A": [["Cu", 5.104, 5.741, 0.145], ["Cu", 0.725, 5.741, 0.145], ["Cu", 1.459, 8.147, 0.436], ["Cu", 5.838, 8.147, 0.436], ["Cu", 5.843, 1.468, 0.735], ["Cu", 1.464, 1.468, 0.735], ["Cu", 2.184, 3.875, 1.021], ["Cu", 6.563, 3.875, 1.021], ["Cu", 7.293, 6.263, 1.282], ["Cu", 2.913, 6.263, 1.282], ["Cu", 8.039, 8.665, 1.555], ["Cu", 3.66, 8.665, 1.555], ["Cu", 8.04, 2.01, 1.842], ["Cu", 3.661, 2.01, 1.842], ["Cu", 4.37, 4.416, 2.165], ["Cu", 8.749, 4.416, 2.165], ["Cu", 0.732, 6.797, 2.454], ["Cu", 5.111, 6.797, 2.454], ["Cu", 5.129, 0.101, 2.747], ["Cu", 0.749, 0.101, 2.747], ["Cu", 1.45, 2.523, 3.041], ["Cu", 5.829, 2.523, 3.041], ["Cu", 6.543, 4.921, 3.343], ["Cu", 2.164, 4.921, 3.343], ["Cu", 7.315, 7.288, 3.552], ["Cu", 2.936, 7.288, 3.552], ["Cu", 7.341, 0.668, 3.777], ["Cu", 2.962, 0.668, 3.777], ["Cu", 8.033, 3.075, 4.138], ["Cu", 3.654, 3.075, 4.138], ["Cu", 8.738, 5.459, 4.512], ["Cu", 4.359, 5.459, 4.512], ["Cu", 0.776, 7.817, 4.813], ["Cu", 5.155, 7.817, 4.813], ["Cu", 0.699, 1.162, 5.083], ["Cu", 5.078, 1.162, 5.083], ["Cu", 5.803, 3.564, 5.386], ["Cu", 1.423, 3.564, 5.385], ["Cu", 7.375, 8.457, 5.639], ["Cu", 2.995, 8.457, 5.639], ["Cu", 2.149, 5.927, 5.682], ["Cu", 6.528, 5.927, 5.682], ["Cu", 2.908, 1.719, 6.021], ["Cu", 7.287, 1.719, 6.021], ["Cu", 8.018, 4.046, 6.447], ["Cu", 3.639, 4.046, 6.447], ["Cu", 8.647, 6.453, 6.896], ["Cu", 4.268, 6.453, 6.896], ["Cu", 1.996, 7.586, 7.481], ["Cu", 6.376, 7.586, 7.481], ["Cu", 4.315, 8.926, 7.584], ["Cu", 8.695, 8.926, 7.584], ["Cu", 1.354, 1.041, 7.759], ["Cu", 5.733, 1.041, 7.759], ["Cu", 5.772, 3.59, 8.027], ["Cu", 1.392, 3.59, 8.027], ["Cu", 7.966, 2.316, 8.208], ["Cu", 3.586, 2.316, 8.208], ["Cu", 7.927, 4.779, 8.715], ["Cu", 3.548, 4.779, 8.715], ["Cu", 1.355, 5.913, 9.011], ["Cu", 5.734, 5.913, 9.011], ["Cu", 7.974, 7.203, 9.294], ["Cu", 3.595, 7.203, 9.294], ["Cu", 1.379, 8.465, 9.625], ["Cu", 5.759, 8.465, 9.625], ["Cu", 2.837, 0.598, 9.852], ["Cu", 7.217, 0.598, 9.852], ["Cu", 5.048, 1.842, 10.097], ["Cu", 0.668, 1.842, 10.097], ["Cu", 7.187, 3.078, 10.399], ["Cu", 2.808, 3.078, 10.399], ["Cu", 5.021, 4.262, 10.672], ["Cu", 0.642, 4.262, 10.672], ["Cu", 2.838, 5.52, 11.007], ["Cu", 7.218, 5.52, 11.007], ["Cu", 0.661, 6.741, 11.299], ["Cu", 5.04, 6.741, 11.299], ["Cu", 2.855, 7.983, 11.588], ["Cu", 7.234, 7.983, 11.588], ["Cu", 4.302, 0.134, 11.871], ["Cu", 8.682, 0.134, 11.871], ["Cu", 6.485, 1.365, 12.131], ["Cu", 2.106, 1.365, 12.131], ["Cu", 8.669, 2.59, 12.41], ["Cu", 4.29, 2.59, 12.41], ["Cu", 2.102, 3.821, 12.705], ["Cu", 6.482, 3.821, 12.705], ["Cu", 8.681, 5.046, 12.997], ["Cu", 4.302, 5.046, 12.997], ["Cu", 6.496, 6.281, 13.302], ["Cu", 2.117, 6.281, 13.302], ["Cu", 8.689, 7.511, 13.587], ["Cu", 4.31, 7.511, 13.587], ["Cu", 6.496, 8.747, 13.874], ["Cu", 2.116, 8.747, 13.874], ["Cu", 7.95, 0.889, 14.154], ["Cu", 3.571, 0.889, 14.154], ["Cu", 5.757, 2.119, 14.429], ["Cu", 1.378, 2.119, 14.429], ["Cu", 3.567, 3.351, 14.716], ["Cu", 7.946, 3.351, 14.716], ["Cu", 5.76, 4.58, 15.005], ["Cu", 1.381, 4.58, 15.005], ["Cu", 3.573, 5.812, 15.3], ["Cu", 7.952, 5.812, 15.3]], "upper_crystal": {"fills_the_heights_above_A": 15.443, "vectors_A": [[-4.3792, 0.0, 0.0], [-0.7299, -9.0869, 0.0], [2.1896, 1.2311, 0.2872]], "atoms_A": [["Cu", 3.573, 5.812, 15.3]]}}, "notes_on_the_results": {"doubts": ["In r²SCAN another form, within 0.02 J/m² of this one, resists 10% less."]}, "run_times": ["r²SCAN relaxation of the bulk, in our DFT code (1 atoms): 6 s on 16 vCPUs (AMD EPYC).", "search for the boundary's low forms, on the learned potentials NEP89, PET-MAD-XS and PET-MAD, 3 runs: 1,872 to 1,957 s each on 32 vCPUs (AMD EPYC).", "r²SCAN relaxation of a form of the boundary, in our DFT code, 5 runs (208 to 220 atoms): 40 to 65 s each on one H100.", "r²SCAN single points of the grains' perfect crystals, in our DFT code (1 atoms): 22 s on 16 vCPUs (Intel Xeon).", "r²SCAN single point of the bicrystal, in our DFT code, 2 runs (210 to 216 atoms): 108 to 176 s each on one H100.", "r²SCAN single points of the grains' perfect crystals, in our DFT code (1 atoms): 24 s on one H100.", "PBEsol relaxation of the bulk, in our DFT code (1 atoms): 6 s on 16 vCPUs (AMD EPYC).", "PBEsol single point of the bicrystal, in our DFT code (210 atoms): 75 s on one H100.", "PBEsol single points of the grains' perfect crystals, in our DFT code (1 atoms): 16 s on one H100.", "RPBE relaxation of the bulk, in our DFT code (1 atoms): 6 s on 16 vCPUs (AMD EPYC).", "RPBE single point of the bicrystal, in our DFT code (210 atoms): 234 s on one H100.", "RPBE single points of the grains' perfect crystals, in our DFT code (1 atoms): 30 s on one H100.", "r²SCAN transmission in our DFT code, 2 runs (314 to 316 atoms): 145 to 151 s each on one H100.", "PBEsol transmission in our DFT code (314 atoms): 139 s on one H100.", "LAK transmission in our DFT code (314 atoms): 189 s on one H100."]}